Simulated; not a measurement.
{"formula": "KB5O7(OH)2", "space_group": "P2_1/c", "property": "effective masses", "method": {"name": "r²SCAN without spin–orbit coupling or phonons, as the bare bands' conductivity masses, averaged over each edge's carriers at 300 K", "program": "The DFT code and BoltzTraP2 26.3.1", "known_error": "We have no test on bands as narrow as its holes', whose masses depend strongly on the functional, and whose real carriers often hop as small polarons, while in our tests the electrons' masses of 12 semiconductors were 8% off HSE06's."}, "notes": ["A carrier's mass is the harmonic mean over directions.", "The distance to the next band is the least at one k-point, among the states within 0.1 eV of the edge.", "Coordinates of k are in the reciprocal axes of the conventional cell.", "The remaining notes are on the crystal's structure and ground state.", "The gap in r²SCAN is typically 20 to 30% too narrow, by our tests."], "structure": {"cell": {"a": 7.675, "b": 9.053, "c": 12.274, "beta": 119.13}, "sites": [["K", "4e", 0.1518, 0.0763, 0.2654], ["H", "4e", 0.1932, 0.0899, 0.0268], ["H", "4e", 0.4486, 0.5782, 0.6444], ["B", "4e", 0.019, 0.7516, 0.036], ["B", "4e", 0.2588, 0.5635, 0.075], ["B", "4e", 0.2786, 0.7028, 0.2532], ["B", "4e", 0.38, 0.6491, 0.4726], ["B", "4e", 0.4545, 0.1576, 0.5719], ["O", "4e", 0.087, 0.7324, 0.6601], ["O", "4e", 0.0987, 0.6466, 0.9905], ["O", "4e", 0.1329, 0.167, 0.0532], ["O", "4e", 0.2507, 0.631, 0.3504], ["O", "4e", 0.3155, 0.0465, 0.5207], ["O", "4e", 0.3518, 0.5915, 0.1979], ["O", "4e", 0.3571, 0.5623, 0.5564], ["O", "4e", 0.4242, 0.6747, 0.805], ["O", "4e", 0.4685, 0.2467, 0.4842]], "relaxed_in": "r²SCAN", "starting_structure": "a calculated one from the Materials Project"}, "values": {"electron_mass_mₑ": 0.59, "electron_masses_by_direction_mₑ": {"at 2° from a": 0.56, "along b": 0.57, "at 2° from the normal to the ab plane": 0.66}, "electron_density_of_states_mass_mₑ": 0.59, "effective_density_of_conduction_states_at_300_K_per_cm3": 1.1e+19, "conduction_bottom_at": "Γ", "distance_to_the_next_conduction_band_eV": 0.87, "hole_mass_mₑ": 7.6, "hole_masses_by_direction_mₑ": {"at 17° from the normal to the ab plane": 5.0, "along b": 8.4, "at 17° from a": 13}, "hole_density_of_states_mass_mₑ": 7.2, "effective_density_of_valence_states_at_300_K_per_cm3": 4.9e+20, "valence_top_at": "zone-boundary point k = (0.5, 0, 0)", "distance_to_the_next_valence_band_eV": 0.0}, "ground_state": {"method": "r²SCAN", "program": "dft", "energy_above_hull_meV_per_atom": 0, "magnetic_order": "none"}, "run_times": {"this_property": ["r²SCAN single point with band energies, 5 runs (68 atoms, 18 k-points): from 20 s (bands at 26 k-points) to 90 s (bands at 320 k-points) on 16 vCPUs (AMD EPYC), summing to 5.2 min.", "BoltzTraP2, band interpolation and Boltzmann transport (68 atoms, 11 bands, 430 irreducible k-points): 4 s on 4 vCPUs (AMD EPYC).", "Together these used 84 vCPU-minutes."]}}